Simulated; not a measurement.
{"material": "amorphous Al₀.₆Hf₀.₄O₁.₄₆N₀.₁₆ on 4H-SiC", "family": "amorphous insulators on GaN and silicon carbide", "design": {"channel": "4H-SiC", "host": "Al", "guest": "Hf", "share": 0.4, "nitrogen": 0.1}, "what": "one periodic stack of amorphous Al₀.₆Hf₀.₄O₁.₄₆N₀.₁₆ and 4H-SiC(0001), with two interfaces", "formula": "Al24Hf16C120H24N8O68Si120", "method": "Quenched from the melt with the learned potential PET-MAD, and partly relaxed in r²SCAN with the channel's inner planes held. The barriers use this stack's line-up, HSE06 edges for the channel, and dielectric-dependent PBE0 edges for the vibrating glass. The channel is two mirrored halves, whose backs are capped with hydrogen and face each other across a gap.", "check_against_measurements": {"summary": "Barriers for holes were compared with 18 photoemission values from three groups, mostly of simple oxides on GaN. A change of insulator within one group's values was 0.63 eV off, against 1.03 eV for predicting no change, but among the metal oxides alone it was hardly better than predicting no change. Barriers for electrons failed the same check (1.6 eV off, no better than no change), and oxynitrides, the interface's own dipole and the other properties are unchecked.", "properties": {"barrier for holes": {"bar": "missed, with an error in a change of 0.63 eV, where 0.5 was allowed and predicting no change gives 1.03", "least_change_taken_as_resolved": "0.65 eV"}}, "failed": {"barrier for electrons": "an error in a change of 1.63 eV, against a bar of 0.50 and 1.60 for predicting no change"}}, "known_limit": "Against 12 measured cases on GaN and SiC, ten of this method's conduction edges were within about 0.8 eV, as often high as low. MgO's was about 3 eV too low, and that of an oxide of Al and Ti 1.5 eV too high. So a change in the barrier for electrons between insulators was no better than predicting none.", "caveats": ["By our own rule, a cell is partly crystallised if its cations' strongest Bragg peak is over half a perfect crystal's. Glassy ones have 0.15 to 0.4 of it, and some lie between.", "The hybrid's gaps of these glasses can miss those of real films by about 2 eV either way. Silica's is 9.9 eV against a measured 8.9 (Afanas'ev and Stesmans, 2000), and MgO's barriers on GaN are 2.3 eV for holes and 0.1 for electrons, against a measured 1.2 and 2.8 (Supardan and colleagues, 2019)."], "against_photoemission": "This very pair wasn't compared. In the check's Al₂Hf₂O₇ on 4H-SiC, the insulator's conduction edge over the channel's valence edge is 0.24 eV below one group's measured value, and the barrier for holes is 1.01 eV above one group's measured value. Nitrogen moves the valence edge, and this design may miss by another amount.", "quench_ps": 13.8, "partly_crystallised": false, "strongest_bragg_peak_of_the_cations": 0.232, "barriers_ev": {"electrons": 0.294, "holes": 2.685}, "r2scan_gap_at_one_k_point_ev": 2.395, "largest_force_left_ev_angstrom": 0.102, "structure_from_learned_potential": {"lattice_angstrom": [[9.228, 5.328, 0.0], [-9.228, 5.328, 0.0], [0.0, 0.0, 44.261]], "sites_fractional": [["Si", 0.9982, 0.5033, 0.6205], ["Si", 0.1669, 0.8379, 0.6192], ["Si", 0.9984, 0.0011, 0.6191], ["Si", 0.1652, 0.3367, 0.6186], ["Si", 0.3296, 0.6703, 0.6183], ["Si", 0.332, 0.1708, 0.6188], ["Si", 0.4963, 0.506, 0.6205], ["Si", 0.6646, 0.8354, 0.6213], ["Si", 0.4967, 0.0029, 0.6191], ["Si", 0.6641, 0.334, 0.6194], ["Si", 0.8332, 0.6688, 0.619], ["Si", 0.8309, 0.1679, 0.6189], ["C", 0.1635, 0.6701, 0.605], ["C", 0.3322, 0.0034, 0.6047], ["C", 0.1644, 0.1688, 0.6051], ["C", 0.3303, 0.5029, 0.6043], ["C", 0.4992, 0.8367, 0.6058], ["C", 0.4985, 0.338, 0.6059], ["C", 0.6658, 0.6697, 0.606], ["C", 0.8319, 0.0007, 0.6057], ["C", 0.664, 0.1671, 0.6045], ["C", 0.8313, 0.5009, 0.6055], ["C", 0.0, 0.8361, 0.6048], ["C", 0.9981, 0.3358, 0.6055], ["Si", 0.1657, 0.6671, 0.5625], ["Si", 0.3332, 0.0004, 0.5622], ["Si", 0.1662, 0.1669, 0.5623], ["Si", 0.3328, 0.5003, 0.5622], ["Si", 0.5003, 0.8341, 0.5627], ["Si", 0.4999, 0.3345, 0.5628], ["Si", 0.6663, 0.6672, 0.563], ["Si", 0.8328, 0.9996, 0.5627], ["Si", 0.666, 0.1665, 0.5623], ["Si", 0.833, 0.5, 0.5627], ["Si", 0.0001, 0.8338, 0.5623], ["Si", 0.9997, 0.334, 0.5626], ["C", 0.1667, 0.5, 0.5482], ["C", 0.3333, 0.8333, 0.5482], ["C", 0.1667, 1.0, 0.5482], ["C", 0.3333, 0.3333, 0.5482], ["C", 0.5, 0.6667, 0.5482], ["C", 0.5, 0.1667, 0.5482], ["C", 0.6667, 0.5, 0.5482], ["C", 0.8333, 0.8333, 0.5482], ["C", 0.6667, 1.0, 0.5482], ["C", 0.8333, 0.3333, 0.5482], ["C", 0.0, 0.6667, 0.5482], ["C", 0.0, 0.1667, 0.5482], ["Si", 0.1667, 0.5, 0.5054], ["Si", 0.3333, 0.8333, 0.5054], ["Si", 0.1667, 1.0, 0.5054], ["Si", 0.3333, 0.3333, 0.5054], ["Si", 0.5, 0.6667, 0.5054], ["Si", 0.5, 0.1667, 0.5054], ["Si", 0.6667, 0.5, 0.5054], ["Si", 0.8333, 0.8333, 0.5054], ["Si", 0.6667, 1.0, 0.5054], ["Si", 0.8333, 0.3333, 0.5054], ["Si", 0.0, 0.6667, 0.5054], ["Si", 0.0, 0.1667, 0.5054], ["C", 0.1667, 0.6667, 0.4911], ["C", 0.3333, 0.0, 0.4911], ["C", 0.1667, 0.1667, 0.4911], ["C", 0.3333, 0.5, 0.4911], ["C", 0.5, 0.8333, 0.4911], ["C", 0.5, 0.3333, 0.4911], ["C", 0.6667, 0.6667, 0.4911], ["C", 0.8333, 0.0, 0.4911], ["C", 0.6667, 0.1667, 0.4911], ["C", 0.8333, 0.5, 0.4911], ["C", 0.0, 0.8333, 0.4911], ["C", 0.0, 0.3333, 0.4911], ["Si", 0.1667, 0.6667, 0.4485], ["Si", 0.3333, 0.0, 0.4485], ["Si", 0.1667, 0.1667, 0.4485], ["Si", 0.3333, 0.5, 0.4485], ["Si", 0.5, 0.8333, 0.4485], ["Si", 0.5, 0.3333, 0.4485], ["Si", 0.6667, 0.6667, 0.4485], ["Si", 0.8333, 0.0, 0.4485], ["Si", 0.6667, 0.1667, 0.4485], ["Si", 0.8333, 0.5, 0.4485], ["Si", 0.0, 0.8333, 0.4485], ["Si", 0.0, 0.3333, 0.4485], ["C", 1.0, 0.5, 0.4344], ["C", 0.1667, 0.8333, 0.4344], ["C", 0.0, 0.0, 0.4344], ["C", 0.1667, 0.3333, 0.4344], ["C", 0.3333, 0.6667, 0.4344], ["C", 0.3333, 0.1667, 0.4344], ["C", 0.5, 0.5, 0.4344], ["C", 0.6667, 0.8333, 0.4344], ["C", 0.5, 1.0, 0.4344], ["C", 0.6667, 0.3333, 0.4344], ["C", 0.8333, 0.6667, 0.4344], ["C", 0.8333, 0.1667, 0.4344], ["Si", 1.0, 0.5, 0.3916], ["Si", 0.1667, 0.8333, 0.3916], ["Si", 0.0, 0.0, 0.3916], ["Si", 0.1667, 0.3333, 0.3916], ["Si", 0.3333, 0.6667, 0.3916], ["Si", 0.3333, 0.1667, 0.3916], ["Si", 0.5, 0.5, 0.3916], ["Si", 0.6667, 0.8333, 0.3916], ["Si", 0.5, 1.0, 0.3916], ["Si", 0.6667, 0.3333, 0.3916], ["Si", 0.8333, 0.6667, 0.3916], ["Si", 0.8333, 0.1667, 0.3916], ["C", 0.1667, 0.6667, 0.3774], ["C", 0.3333, 0.0, 0.3774], ["C", 0.1667, 0.1667, 0.3774], ["C", 0.3333, 0.5, 0.3774], ["C", 0.5, 0.8333, 0.3774], ["C", 0.5, 0.3333, 0.3774], ["C", 0.6667, 0.6667, 0.3774], ["C", 0.8333, 0.0, 0.3774], ["C", 0.6667, 0.1667, 0.3774], ["C", 0.8333, 0.5, 0.3774], ["C", 0.0, 0.8333, 0.3774], ["C", 0.0, 0.3333, 0.3774], ["H", 0.1667, 0.6667, 0.3532], ["H", 0.3333, 0.0, 0.3532], ["H", 0.1667, 0.1667, 0.3532], ["H", 0.3333, 0.5, 0.3532], ["H", 0.5, 0.8333, 0.3532], ["H", 0.5, 0.3333, 0.3532], ["H", 0.6667, 0.6667, 0.3532], ["H", 0.8333, 0.0, 0.3532], ["H", 0.6667, 0.1667, 0.3532], ["H", 0.8333, 0.5, 0.3532], ["H", 0.0, 0.8333, 0.3532], ["H", 0.0, 0.3333, 0.3532], ["Si", 0.9995, 0.4971, 0.0006], ["Si", 0.1658, 0.832, 0.0008], ["Si", 0.0014, 0.9993, 0.9987], ["Si", 0.1726, 0.3383, 0.9989], ["Si", 0.3389, 0.6699, 0.9999], ["Si", 0.3321, 0.1668, 0.0001], ["Si", 0.5057, 0.5029, 0.0001], ["Si", 0.6736, 0.8402, 0.9974], ["Si", 0.5017, 0.0021, 0.9985], ["Si", 0.6669, 0.3324, 0.0013], ["Si", 0.8387, 0.6673, 0.0028], ["Si", 0.8384, 0.1668, 0.999], ["C", 0.168, 0.6666, 0.0139], ["C", 0.3334, 0.0003, 0.0138], ["C", 0.1668, 0.1673, 0.0134], ["C", 0.3386, 0.5028, 0.0142], ["C", 0.5054, 0.8376, 0.0133], ["C", 0.4998, 0.3333, 0.0143], ["C", 0.6707, 0.6704, 0.0134], ["C", 0.8377, 0.0018, 0.0138], ["C", 0.6702, 0.1667, 0.0133], ["C", 0.8334, 0.4984, 0.0153], ["C", 0.0031, 0.8358, 0.0148], ["C", 0.0031, 0.3328, 0.014], ["Si", 0.1671, 0.6667, 0.0568], ["Si", 0.3333, 0.9999, 0.0567], ["Si", 0.1662, 0.1667, 0.0564], ["Si", 0.3342, 0.5004, 0.0567], ["Si", 0.5015, 0.8345, 0.0562], ["Si", 0.4994, 0.3332, 0.057], ["Si", 0.6668, 0.6677, 0.0566], ["Si", 0.8341, 0.0004, 0.0564], ["Si", 0.6674, 0.1662, 0.0564], ["Si", 0.8332, 0.4993, 0.0575], ["Si", 0.0009, 0.8345, 0.0573], ["Si", 0.0005, 0.3328, 0.0566], ["C", 0.1667, 0.5, 0.071], ["C", 0.3333, 0.8333, 0.071], ["C", 0.1667, 1.0, 0.071], ["C", 0.3333, 0.3333, 0.071], ["C", 0.5, 0.6667, 0.071], ["C", 0.5, 0.1667, 0.071], ["C", 0.6667, 0.5, 0.071], ["C", 0.8333, 0.8333, 0.071], ["C", 0.6667, 1.0, 0.071], ["C", 0.8333, 0.3333, 0.071], ["C", 0.0, 0.6667, 0.071], ["C", 0.0, 0.1667, 0.071], ["Si", 0.1667, 0.5, 0.1138], ["Si", 0.3333, 0.8333, 0.1138], ["Si", 0.1667, 1.0, 0.1138], ["Si", 0.3333, 0.3333, 0.1138], ["Si", 0.5, 0.6667, 0.1138], ["Si", 0.5, 0.1667, 0.1138], ["Si", 0.6667, 0.5, 0.1138], ["Si", 0.8333, 0.8333, 0.1138], ["Si", 0.6667, 1.0, 0.1138], ["Si", 0.8333, 0.3333, 0.1138], ["Si", 0.0, 0.6667, 0.1138], ["Si", 0.0, 0.1667, 0.1138], ["C", 0.1667, 0.6667, 0.128], ["C", 0.3333, 0.0, 0.128], ["C", 0.1667, 0.1667, 0.128], ["C", 0.3333, 0.5, 0.128], ["C", 0.5, 0.8333, 0.128], ["C", 0.5, 0.3333, 0.128], ["C", 0.6667, 0.6667, 0.128], ["C", 0.8333, 0.0, 0.128], ["C", 0.6667, 0.1667, 0.128], ["C", 0.8333, 0.5, 0.128], ["C", 0.0, 0.8333, 0.128], ["C", 0.0, 0.3333, 0.128], ["Si", 0.1667, 0.6667, 0.1707], ["Si", 0.3333, 0.0, 0.1707], ["Si", 0.1667, 0.1667, 0.1707], ["Si", 0.3333, 0.5, 0.1707], ["Si", 0.5, 0.8333, 0.1707], ["Si", 0.5, 0.3333, 0.1707], ["Si", 0.6667, 0.6667, 0.1707], ["Si", 0.8333, 0.0, 0.1707], ["Si", 0.6667, 0.1667, 0.1707], ["Si", 0.8333, 0.5, 0.1707], ["Si", 0.0, 0.8333, 0.1707], ["Si", 0.0, 0.3333, 0.1707], ["C", 1.0, 0.5, 0.1848], ["C", 0.1667, 0.8333, 0.1848], ["C", 0.0, 0.0, 0.1848], ["C", 0.1667, 0.3333, 0.1848], ["C", 0.3333, 0.6667, 0.1848], ["C", 0.3333, 0.1667, 0.1848], ["C", 0.5, 0.5, 0.1848], ["C", 0.6667, 0.8333, 0.1848], ["C", 0.5, 1.0, 0.1848], ["C", 0.6667, 0.3333, 0.1848], ["C", 0.8333, 0.6667, 0.1848], ["C", 0.8333, 0.1667, 0.1848], ["Si", 1.0, 0.5, 0.2275], ["Si", 0.1667, 0.8333, 0.2275], ["Si", 0.0, 0.0, 0.2275], ["Si", 0.1667, 0.3333, 0.2275], ["Si", 0.3333, 0.6667, 0.2275], ["Si", 0.3333, 0.1667, 0.2275], ["Si", 0.5, 0.5, 0.2275], ["Si", 0.6667, 0.8333, 0.2275], ["Si", 0.5, 1.0, 0.2275], ["Si", 0.6667, 0.3333, 0.2275], ["Si", 0.8333, 0.6667, 0.2275], ["Si", 0.8333, 0.1667, 0.2275], ["C", 0.1667, 0.6667, 0.2418], ["C", 0.3333, 0.0, 0.2418], ["C", 0.1667, 0.1667, 0.2418], ["C", 0.3333, 0.5, 0.2418], ["C", 0.5, 0.8333, 0.2418], ["C", 0.5, 0.3333, 0.2418], ["C", 0.6667, 0.6667, 0.2418], ["C", 0.8333, 0.0, 0.2418], ["C", 0.6667, 0.1667, 0.2418], ["C", 0.8333, 0.5, 0.2418], ["C", 0.0, 0.8333, 0.2418], ["C", 0.0, 0.3333, 0.2418], ["H", 0.1667, 0.6667, 0.266], ["H", 0.3333, 0.0, 0.266], ["H", 0.1667, 0.1667, 0.266], ["H", 0.3333, 0.5, 0.266], ["H", 0.5, 0.8333, 0.266], ["H", 0.5, 0.3333, 0.266], ["H", 0.6667, 0.6667, 0.266], ["H", 0.8333, 0.0, 0.266], ["H", 0.6667, 0.1667, 0.266], ["H", 0.8333, 0.5, 0.266], ["H", 0.0, 0.8333, 0.266], ["H", 0.0, 0.3333, 0.266], ["O", 0.8186, 0.1634, 0.6556], ["N", 0.8944, 0.2437, 0.7619], ["O", 0.483, 0.1236, 0.7081], ["O", 0.9629, 0.5186, 0.7572], ["O", 0.8576, 0.6672, 0.9657], ["N", 0.7995, 0.8522, 0.8351], ["Hf", 0.6772, 0.176, 0.6821], ["Al", 0.4734, 0.1627, 0.941], ["O", 0.8255, 0.3581, 0.7068], ["Al", 0.3325, 0.0227, 0.6771], ["O", 0.9584, 0.7902, 0.7732], ["N", 0.0052, 0.9927, 0.9581], ["Al", 0.6469, 0.4745, 0.8244], ["O", 0.7487, 0.096, 0.8191], ["N", 0.3475, 0.6726, 0.9615], ["N", 0.9826, 0.4258, 0.813], ["O", 0.8137, 0.7104, 0.9142], ["Al", 0.1615, 0.1759, 0.9427], ["O", 0.0802, 0.0282, 0.8649], ["Hf", 0.6726, 0.8877, 0.8047], ["Hf", 0.9004, 0.831, 0.8766], ["O", 0.4837, 0.6944, 0.7128], ["O", 0.4795, 0.519, 0.6565], ["Al", 0.3553, 0.5167, 0.9465], ["Hf", 0.6896, 0.315, 0.8819], ["Al", 0.858, 0.0817, 0.7395], ["O", 0.8025, 0.9454, 0.8978], ["Hf", 0.0915, 0.4255, 0.7697], ["O", 0.6614, 0.8401, 0.6579], ["O", 0.1513, 0.822, 0.9623], ["Al", 0.8161, 0.3506, 0.7457], ["O", 0.8494, 0.1618, 0.9611], ["O", 0.0819, 0.87, 0.9051], ["O", 0.4638, 0.3589, 0.8123], ["O", 0.5685, 0.7184, 0.773], ["O", 0.3215, 0.1607, 0.656], ["O", 0.302, 0.9127, 0.7501], ["O", 0.6618, 0.2588, 0.7697], ["O", 0.9496, 0.6945, 0.8431], ["Hf", 0.114, 0.7383, 0.7568], ["Hf", 0.4263, 0.3753, 0.884], ["Al", 0.0062, 0.5127, 0.6955], ["O", 0.5139, 0.5103, 0.962], ["O", 0.651, 0.331, 0.9642], ["O", 0.817, 0.2334, 0.8963], ["Hf", 0.7092, 0.513, 0.9353], ["O", 0.4109, 0.0602, 0.8011], ["Al", 0.4432, 0.4, 0.7332], ["O", 0.1625, 0.7534, 0.804], ["O", 0.288, 0.9125, 0.8547], ["O", 0.8356, 0.464, 0.9103], ["O", 0.4855, 0.014, 0.6572], ["O", 0.2477, 0.1923, 0.9057], ["Al", 0.1123, 0.3851, 0.8367], ["Al", 0.4713, 0.201, 0.8261], ["O", 0.1818, 0.3449, 0.8025], ["O", 0.854, 0.6842, 0.6557], ["Hf", 0.9873, 0.8219, 0.685], ["Al", 0.4264, 0.939, 0.8793], ["O", 0.0052, 0.0004, 0.6571], ["Al", 0.8452, 0.0059, 0.9398], ["O", 0.7061, 0.0158, 0.7125], ["O", 0.671, 0.3148, 0.8302], ["O", 0.3205, 0.6687, 0.655], ["O", 0.3706, 0.0164, 0.9092], ["O", 0.1819, 0.0042, 0.7016], ["O", 0.6254, 0.5158, 0.7376], ["Al", 0.3327, 0.347, 0.787], ["O", 0.3265, 0.1676, 0.9619], ["Hf", 0.7859, 0.075, 0.8662], ["O", 0.0012, 0.5089, 0.6568], ["Hf", 0.4498, 0.1131, 0.753], ["O", 0.3812, 0.7746, 0.8967], ["N", 0.4836, 0.0089, 0.96], ["O", 0.0156, 0.1812, 0.9167], ["Hf", 0.3236, 0.5272, 0.6823], ["N", 0.5475, 0.3183, 0.9124], ["O", 0.2498, 0.6451, 0.7615], ["Al", 0.8015, 0.2625, 0.8006], ["O", 0.9807, 0.4794, 0.9645], ["O", 0.7336, 0.6078, 0.7984], ["O", 0.3478, 0.466, 0.7572], ["O", 0.171, 0.3361, 0.6564], ["O", 0.8038, 0.9386, 0.7665], ["Hf", 0.9733, 0.3543, 0.9305], ["O", 0.4056, 0.5325, 0.9071], ["Al", 0.3361, 0.8827, 0.8175], ["Hf", 0.1509, 0.1706, 0.6866], ["O", 0.6986, 0.8631, 0.961], ["O", 0.4765, 0.8436, 0.8196], ["O", 0.9868, 0.2186, 0.8552], ["O", 0.1765, 0.8579, 0.6569], ["O", 0.1474, 0.4878, 0.71], ["Al", 0.0601, 0.6125, 0.8306], ["O", 0.8045, 0.8052, 0.7112], ["O", 0.3678, 0.2441, 0.7585], ["O", 0.2445, 0.3746, 0.8642], ["O", 0.387, 0.1873, 0.8602], ["N", 0.1889, 0.3473, 0.96], ["Al", 0.9926, 0.8192, 0.9413], ["O", 0.0139, 0.1344, 0.7182], ["O", 0.1387, 0.5045, 0.9104], ["O", 0.1869, 0.5759, 0.8511], ["O", 0.3309, 0.3488, 0.7029], ["O", 0.0291, 0.6874, 0.7109], ["Al", 0.4123, 0.6557, 0.7507], ["Hf", 0.3273, 0.8266, 0.9397], ["Al", 0.1057, 0.1956, 0.8809], ["O", 0.6609, 0.3172, 0.6559], ["Al", 0.2333, 0.0227, 0.8831], ["O", 0.595, 0.0809, 0.8693], ["Hf", 0.7473, 0.7144, 0.7536], ["Al", 0.8904, 0.7641, 0.8124], ["O", 0.6269, 0.4867, 0.8635], ["Al", 0.2821, 0.5814, 0.8858], ["Al", 0.6612, 0.8413, 0.6965]]}, "structure_after_r2scan": {"lattice_angstrom": [[9.228, 5.328, 0.0], [-9.228, 5.328, 0.0], [0.0, 0.0, 44.261]], "sites_fractional": [["Si", 0.998, 0.5008, 0.6206], ["Si", 0.1664, 0.8353, 0.619], ["Si", 0.9976, 0.9986, 0.6191], ["Si", 0.1646, 0.3339, 0.6185], ["Si", 0.329, 0.6675, 0.6184], ["Si", 0.3315, 0.168, 0.6187], ["Si", 0.4963, 0.5035, 0.6202], ["Si", 0.664, 0.8331, 0.6211], ["Si", 0.496, 0.0005, 0.6188], ["Si", 0.6641, 0.332, 0.6194], ["Si", 0.8331, 0.6667, 0.6189], ["Si", 0.8302, 0.1656, 0.6188], ["C", 0.1631, 0.6677, 0.6051], ["C", 0.3317, 0.0013, 0.6046], ["C", 0.1641, 0.1666, 0.6052], ["C", 0.33, 0.5007, 0.6044], ["C", 0.4985, 0.8343, 0.6058], ["C", 0.4983, 0.3358, 0.606], ["C", 0.6657, 0.6678, 0.606], ["C", 0.8313, 0.9988, 0.6058], ["C", 0.6637, 0.1654, 0.6046], ["C", 0.8313, 0.4991, 0.6056], ["C", 0.9996, 0.8342, 0.6048], ["C", 0.9978, 0.3338, 0.6057], ["Si", 0.1656, 0.6666, 0.5625], ["Si", 0.3331, 0.0, 0.5621], ["Si", 0.1661, 0.1665, 0.5623], ["Si", 0.3326, 0.4999, 0.5622], ["Si", 0.5001, 0.8337, 0.5627], ["Si", 0.4998, 0.3341, 0.5628], ["Si", 0.6663, 0.6668, 0.5629], ["Si", 0.8328, 0.9993, 0.5627], ["Si", 0.6659, 0.1661, 0.5622], ["Si", 0.833, 0.4996, 0.5627], ["Si", 0.0001, 0.8335, 0.5623], ["Si", 0.9996, 0.3336, 0.5626], ["C", 0.1667, 0.5, 0.5482], ["C", 0.3333, 0.8333, 0.5482], ["C", 0.1667, 1.0, 0.5482], ["C", 0.3333, 0.3333, 0.5482], ["C", 0.5, 0.6667, 0.5482], ["C", 0.5, 0.1667, 0.5482], ["C", 0.6667, 0.5, 0.5482], ["C", 0.8333, 0.8333, 0.5482], ["C", 0.6667, 1.0, 0.5482], ["C", 0.8333, 0.3333, 0.5482], ["C", 0.0, 0.6667, 0.5482], ["C", 0.0, 0.1667, 0.5482], ["Si", 0.1667, 0.5, 0.5054], ["Si", 0.3333, 0.8333, 0.5054], ["Si", 0.1667, 1.0, 0.5054], ["Si", 0.3333, 0.3333, 0.5054], ["Si", 0.5, 0.6667, 0.5054], ["Si", 0.5, 0.1667, 0.5054], ["Si", 0.6667, 0.5, 0.5054], ["Si", 0.8333, 0.8333, 0.5054], ["Si", 0.6667, 1.0, 0.5054], ["Si", 0.8333, 0.3333, 0.5054], ["Si", 0.0, 0.6667, 0.5054], ["Si", 0.0, 0.1667, 0.5054], ["C", 0.1667, 0.6667, 0.4911], ["C", 0.3333, 0.0, 0.4911], ["C", 0.1667, 0.1667, 0.4911], ["C", 0.3333, 0.5, 0.4911], ["C", 0.5, 0.8333, 0.4911], ["C", 0.5, 0.3333, 0.4911], ["C", 0.6667, 0.6667, 0.4911], ["C", 0.8333, 0.0, 0.4911], ["C", 0.6667, 0.1667, 0.4911], ["C", 0.8333, 0.5, 0.4911], ["C", 0.0, 0.8333, 0.4911], ["C", 0.0, 0.3333, 0.4911], ["Si", 0.1667, 0.6667, 0.4485], ["Si", 0.3333, 0.0, 0.4485], ["Si", 0.1667, 0.1667, 0.4485], ["Si", 0.3333, 0.5, 0.4485], ["Si", 0.5, 0.8333, 0.4485], ["Si", 0.5, 0.3333, 0.4485], ["Si", 0.6667, 0.6667, 0.4485], ["Si", 0.8333, 0.0, 0.4485], ["Si", 0.6667, 0.1667, 0.4485], ["Si", 0.8333, 0.5, 0.4485], ["Si", 0.0, 0.8333, 0.4485], ["Si", 0.0, 0.3333, 0.4485], ["C", 1.0, 0.5, 0.4344], ["C", 0.1667, 0.8333, 0.4344], ["C", 0.0, 0.0, 0.4344], ["C", 0.1667, 0.3333, 0.4344], ["C", 0.3333, 0.6667, 0.4344], ["C", 0.3333, 0.1667, 0.4344], ["C", 0.5, 0.5, 0.4344], ["C", 0.6667, 0.8333, 0.4344], ["C", 0.5, 1.0, 0.4344], ["C", 0.6667, 0.3333, 0.4344], ["C", 0.8333, 0.6667, 0.4344], ["C", 0.8333, 0.1667, 0.4344], ["Si", 1.0, 0.5, 0.3916], ["Si", 0.1667, 0.8333, 0.3916], ["Si", 0.0, 0.0, 0.3916], ["Si", 0.1667, 0.3333, 0.3916], ["Si", 0.3333, 0.6667, 0.3916], ["Si", 0.3333, 0.1667, 0.3916], ["Si", 0.5, 0.5, 0.3916], ["Si", 0.6667, 0.8333, 0.3916], ["Si", 0.5, 1.0, 0.3916], ["Si", 0.6667, 0.3333, 0.3916], ["Si", 0.8333, 0.6667, 0.3916], ["Si", 0.8333, 0.1667, 0.3916], ["C", 0.1667, 0.6667, 0.3774], ["C", 0.3333, 0.0, 0.3774], ["C", 0.1667, 0.1667, 0.3774], ["C", 0.3333, 0.5, 0.3774], ["C", 0.5, 0.8333, 0.3774], ["C", 0.5, 0.3333, 0.3774], ["C", 0.6667, 0.6667, 0.3774], ["C", 0.8333, 0.0, 0.3774], ["C", 0.6667, 0.1667, 0.3774], ["C", 0.8333, 0.5, 0.3774], ["C", 0.0, 0.8333, 0.3774], ["C", 0.0, 0.3333, 0.3774], ["H", 0.1667, 0.6667, 0.3532], ["H", 0.3333, 0.0, 0.3532], ["H", 0.1667, 0.1667, 0.3532], ["H", 0.3333, 0.5, 0.3532], ["H", 0.5, 0.8333, 0.3532], ["H", 0.5, 0.3333, 0.3532], ["H", 0.6667, 0.6667, 0.3532], ["H", 0.8333, 0.0, 0.3532], ["H", 0.6667, 0.1667, 0.3532], ["H", 0.8333, 0.5, 0.3532], ["H", 0.0, 0.8333, 0.3532], ["H", 0.0, 0.3333, 0.3532], ["Si", 0.9983, 0.495, 0.0003], ["Si", 0.1651, 0.8298, 0.0009], ["Si", 0.0006, 0.9965, 0.9987], ["Si", 0.1712, 0.3361, 0.9986], ["Si", 0.338, 0.6677, 0.9997], ["Si", 0.3321, 0.1651, 0.0002], ["Si", 0.5051, 0.5008, 0.9999], ["Si", 0.6728, 0.838, 0.9974], ["Si", 0.5008, 0.0002, 0.9986], ["Si", 0.667, 0.3309, 0.0013], ["Si", 0.8378, 0.6649, 0.0027], ["Si", 0.8374, 0.1645, 0.9991], ["C", 0.1673, 0.6645, 0.0138], ["C", 0.3327, 0.9986, 0.0139], ["C", 0.1663, 0.1656, 0.0132], ["C", 0.3377, 0.5006, 0.014], ["C", 0.5045, 0.8354, 0.0132], ["C", 0.4996, 0.3317, 0.0142], ["C", 0.6702, 0.6685, 0.0133], ["C", 0.8371, 0.9998, 0.0138], ["C", 0.6699, 0.1652, 0.0133], ["C", 0.8334, 0.4969, 0.0153], ["C", 0.0022, 0.8335, 0.0148], ["C", 0.0025, 0.3312, 0.0139], ["Si", 0.1668, 0.6662, 0.0567], ["Si", 0.333, 0.9995, 0.0567], ["Si", 0.166, 0.1663, 0.0564], ["Si", 0.334, 0.5, 0.0566], ["Si", 0.5014, 0.8341, 0.0561], ["Si", 0.4994, 0.333, 0.0569], ["Si", 0.6667, 0.6673, 0.0565], ["Si", 0.834, 0.0, 0.0565], ["Si", 0.6674, 0.1658, 0.0565], ["Si", 0.8332, 0.499, 0.0574], ["Si", 0.0006, 0.834, 0.0573], ["Si", 0.0004, 0.3325, 0.0566], ["C", 0.1667, 0.5, 0.071], ["C", 0.3333, 0.8333, 0.071], ["C", 0.1667, 1.0, 0.071], ["C", 0.3333, 0.3333, 0.071], ["C", 0.5, 0.6667, 0.071], ["C", 0.5, 0.1667, 0.071], ["C", 0.6667, 0.5, 0.071], ["C", 0.8333, 0.8333, 0.071], ["C", 0.6667, 1.0, 0.071], ["C", 0.8333, 0.3333, 0.071], ["C", 0.0, 0.6667, 0.071], ["C", 0.0, 0.1667, 0.071], ["Si", 0.1667, 0.5, 0.1138], ["Si", 0.3333, 0.8333, 0.1138], ["Si", 0.1667, 1.0, 0.1138], ["Si", 0.3333, 0.3333, 0.1138], ["Si", 0.5, 0.6667, 0.1138], ["Si", 0.5, 0.1667, 0.1138], ["Si", 0.6667, 0.5, 0.1138], ["Si", 0.8333, 0.8333, 0.1138], ["Si", 0.6667, 1.0, 0.1138], ["Si", 0.8333, 0.3333, 0.1138], ["Si", 0.0, 0.6667, 0.1138], ["Si", 0.0, 0.1667, 0.1138], ["C", 0.1667, 0.6667, 0.128], ["C", 0.3333, 0.0, 0.128], ["C", 0.1667, 0.1667, 0.128], ["C", 0.3333, 0.5, 0.128], ["C", 0.5, 0.8333, 0.128], ["C", 0.5, 0.3333, 0.128], ["C", 0.6667, 0.6667, 0.128], ["C", 0.8333, 0.0, 0.128], ["C", 0.6667, 0.1667, 0.128], ["C", 0.8333, 0.5, 0.128], ["C", 0.0, 0.8333, 0.128], ["C", 0.0, 0.3333, 0.128], ["Si", 0.1667, 0.6667, 0.1707], ["Si", 0.3333, 0.0, 0.1707], ["Si", 0.1667, 0.1667, 0.1707], ["Si", 0.3333, 0.5, 0.1707], ["Si", 0.5, 0.8333, 0.1707], ["Si", 0.5, 0.3333, 0.1707], ["Si", 0.6667, 0.6667, 0.1707], ["Si", 0.8333, 0.0, 0.1707], ["Si", 0.6667, 0.1667, 0.1707], ["Si", 0.8333, 0.5, 0.1707], ["Si", 0.0, 0.8333, 0.1707], ["Si", 0.0, 0.3333, 0.1707], ["C", 1.0, 0.5, 0.1848], ["C", 0.1667, 0.8333, 0.1848], ["C", 0.0, 0.0, 0.1848], ["C", 0.1667, 0.3333, 0.1848], ["C", 0.3333, 0.6667, 0.1848], ["C", 0.3333, 0.1667, 0.1848], ["C", 0.5, 0.5, 0.1848], ["C", 0.6667, 0.8333, 0.1848], ["C", 0.5, 1.0, 0.1848], ["C", 0.6667, 0.3333, 0.1848], ["C", 0.8333, 0.6667, 0.1848], ["C", 0.8333, 0.1667, 0.1848], ["Si", 1.0, 0.5, 0.2275], ["Si", 0.1667, 0.8333, 0.2275], ["Si", 0.0, 0.0, 0.2275], ["Si", 0.1667, 0.3333, 0.2275], ["Si", 0.3333, 0.6667, 0.2275], ["Si", 0.3333, 0.1667, 0.2275], ["Si", 0.5, 0.5, 0.2275], ["Si", 0.6667, 0.8333, 0.2275], ["Si", 0.5, 1.0, 0.2275], ["Si", 0.6667, 0.3333, 0.2275], ["Si", 0.8333, 0.6667, 0.2275], ["Si", 0.8333, 0.1667, 0.2275], ["C", 0.1667, 0.6667, 0.2418], ["C", 0.3333, 0.0, 0.2418], ["C", 0.1667, 0.1667, 0.2418], ["C", 0.3333, 0.5, 0.2418], ["C", 0.5, 0.8333, 0.2418], ["C", 0.5, 0.3333, 0.2418], ["C", 0.6667, 0.6667, 0.2418], ["C", 0.8333, 0.0, 0.2418], ["C", 0.6667, 0.1667, 0.2418], ["C", 0.8333, 0.5, 0.2418], ["C", 0.0, 0.8333, 0.2418], ["C", 0.0, 0.3333, 0.2418], ["H", 0.1667, 0.6667, 0.266], ["H", 0.3333, 0.0, 0.266], ["H", 0.1667, 0.1667, 0.266], ["H", 0.3333, 0.5, 0.266], ["H", 0.5, 0.8333, 0.266], ["H", 0.5, 0.3333, 0.266], ["H", 0.6667, 0.6667, 0.266], ["H", 0.8333, 0.0, 0.266], ["H", 0.6667, 0.1667, 0.266], ["H", 0.8333, 0.5, 0.266], ["H", 0.0, 0.8333, 0.266], ["H", 0.0, 0.3333, 0.266], ["O", 0.8166, 0.1596, 0.6556], ["N", 0.8937, 0.2343, 0.7617], ["O", 0.4809, 0.1186, 0.7081], ["O", 0.9664, 0.5082, 0.7568], ["O", 0.8571, 0.6642, 0.9656], ["N", 0.7984, 0.8389, 0.8348], ["Hf", 0.6762, 0.1728, 0.6818], ["Al", 0.4698, 0.1568, 0.9407], ["O", 0.824, 0.3522, 0.707], ["Al", 0.3317, 0.0177, 0.677], ["O", 0.9582, 0.7796, 0.7732], ["N", 0.0046, 0.9888, 0.9582], ["Al", 0.6449, 0.4639, 0.8242], ["O", 0.7497, 0.0868, 0.8193], ["N", 0.3441, 0.6684, 0.961], ["N", 0.9827, 0.4162, 0.8131], ["O", 0.8145, 0.7055, 0.9142], ["Al", 0.1607, 0.1708, 0.9426], ["O", 0.0793, 0.0197, 0.8645], ["Hf", 0.6733, 0.8785, 0.8052], ["Hf", 0.8995, 0.8223, 0.8762], ["O", 0.484, 0.6869, 0.7128], ["O", 0.4786, 0.5144, 0.6564], ["Al", 0.3539, 0.5128, 0.9461], ["Hf", 0.6873, 0.3092, 0.8817], ["Al", 0.8568, 0.0721, 0.7394], ["O", 0.8036, 0.9401, 0.8977], ["Hf", 0.0981, 0.4143, 0.7657], ["O", 0.6604, 0.8353, 0.6578], ["O", 0.1513, 0.8193, 0.9623], ["Al", 0.8154, 0.3411, 0.7459], ["O", 0.8493, 0.1574, 0.9612], ["O", 0.0815, 0.8639, 0.9052], ["O", 0.4618, 0.3479, 0.812], ["O", 0.568, 0.7091, 0.7733], ["O", 0.3205, 0.1556, 0.6559], ["O", 0.3035, 0.9025, 0.7496], ["O", 0.6595, 0.2457, 0.7693], ["O", 0.9489, 0.6831, 0.8431], ["Hf", 0.1143, 0.7285, 0.7567], ["Hf", 0.4226, 0.3667, 0.8834], ["Al", 0.0041, 0.5046, 0.6958], ["O", 0.5109, 0.506, 0.9618], ["O", 0.6533, 0.3297, 0.9642], ["O", 0.8146, 0.2268, 0.8971], ["Hf", 0.7096, 0.5069, 0.9352], ["O", 0.4075, 0.0492, 0.8011], ["Al", 0.4431, 0.3907, 0.7327], ["O", 0.1618, 0.7436, 0.8039], ["O", 0.2851, 0.9032, 0.8548], ["O", 0.8329, 0.4609, 0.909], ["O", 0.4846, 0.0106, 0.6569], ["O", 0.2459, 0.1838, 0.9058], ["Al", 0.1124, 0.3749, 0.8356], ["Al", 0.4707, 0.1909, 0.8261], ["O", 0.1787, 0.3337, 0.8008], ["O", 0.8544, 0.6805, 0.6556], ["Hf", 0.9871, 0.8156, 0.6849], ["Al", 0.4254, 0.9335, 0.8792], ["O", 0.0044, 0.9957, 0.6571], ["Al", 0.845, 0.0013, 0.9399], ["O", 0.7046, 0.0072, 0.7127], ["O", 0.6691, 0.3061, 0.8305], ["O", 0.3194, 0.6624, 0.6552], ["O", 0.3696, 0.011, 0.9091], ["O", 0.1814, 0.9987, 0.7016], ["O", 0.6244, 0.509, 0.7375], ["Al", 0.332, 0.3372, 0.7866], ["O", 0.3252, 0.165, 0.962], ["Hf", 0.7841, 0.07, 0.8668], ["O", 0.0015, 0.5041, 0.6571], ["Hf", 0.448, 0.104, 0.753], ["O", 0.3804, 0.7702, 0.8969], ["N", 0.4806, 0.0042, 0.9601], ["O", 0.0155, 0.1747, 0.9164], ["Hf", 0.3254, 0.5216, 0.682], ["N", 0.5453, 0.3118, 0.9124], ["O", 0.2517, 0.6371, 0.7617], ["Al", 0.8087, 0.2534, 0.8003], ["O", 0.9794, 0.4755, 0.964], ["O", 0.7326, 0.5967, 0.7981], ["O", 0.3477, 0.4575, 0.7566], ["O", 0.1704, 0.3317, 0.6564], ["O", 0.8023, 0.9298, 0.7668], ["Hf", 0.9756, 0.3477, 0.9309], ["O", 0.3974, 0.5234, 0.9063], ["Al", 0.3342, 0.8724, 0.8178], ["Hf", 0.1501, 0.1649, 0.6864], ["O", 0.6977, 0.8604, 0.961], ["O", 0.4773, 0.8366, 0.8203], ["O", 0.9841, 0.2109, 0.8554], ["O", 0.1756, 0.8537, 0.6567], ["O", 0.142, 0.4742, 0.7115], ["Al", 0.0601, 0.601, 0.8303], ["O", 0.803, 0.798, 0.7112], ["O", 0.3654, 0.2349, 0.7579], ["O", 0.2429, 0.3563, 0.8621], ["O", 0.3863, 0.1777, 0.8603], ["N", 0.1855, 0.3435, 0.9594], ["Al", 0.9912, 0.8147, 0.9413], ["O", 0.0139, 0.1264, 0.7184], ["O", 0.1339, 0.4989, 0.9095], ["O", 0.191, 0.5667, 0.8505], ["O", 0.3302, 0.3424, 0.7026], ["O", 0.0285, 0.6795, 0.7108], ["Al", 0.4144, 0.6485, 0.7508], ["Hf", 0.3257, 0.823, 0.9397], ["Al", 0.1042, 0.1866, 0.8803], ["O", 0.6607, 0.3139, 0.656], ["Al", 0.2324, 0.0157, 0.8829], ["O", 0.5934, 0.0744, 0.8694], ["Hf", 0.7475, 0.7066, 0.7537], ["Al", 0.8894, 0.7513, 0.8124], ["O", 0.6222, 0.4779, 0.8632], ["Al", 0.2803, 0.5807, 0.8859], ["Al", 0.6605, 0.8344, 0.6963]]}, "definitions": "The barrier for holes is the channel's valence edge less the insulator's, and that for electrons is the insulator's conduction edge less the channel's. By our own rule, the glass's valence edge passes over one filled level for every 20 anions, which in oxides usually puts it 0.2 to 0.7 eV under the highest, and with nitrogen can put it further. Its conduction edge passes over up to as many empty levels that are spread over fewer than ten atoms.", "run_times": ["r²SCAN and HSE06 on the channel's crystal (8 atoms): 8 s on 16 vCPUs (Intel Xeon).", "melt, quench and vibrations of the glass with PET-MAD, 6 runs (118 atoms): 2,426 to 2,753 s each on 4 vCPUs (AMD EPYC).", "r²SCAN relaxation of the glass in the DFT code, 6 runs (118 atoms): 127 to 663 s each on 16 vCPUs (AMD EPYC, Intel Xeon).", "levels of the glass in the DFT code, once with HSE06 and twice with dielectric-dependent PBE0, 6 runs (118 atoms): 351 to 636 s each on 16 vCPUs (AMD EPYC, Intel Xeon).", "melt and quench of the insulator on the channel with PET-MAD, 10 runs (284 atoms): 878 to 2,027 s each on 16 vCPUs (AMD EPYC, Intel Xeon).", "r²SCAN relaxation of the stack in the DFT code, 10 runs (380 atoms): 196 to 618 s each on 16 vCPUs (AMD EPYC, Intel Xeon)."]}